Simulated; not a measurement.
{"formula": "Fr2V3O8", "space_group": "P4bm", "property": "electric field gradients and quadrupole couplings", "method": {"name": "r²SCAN+U (U = 1 eV on V)", "program": "dft", "known_error": "In our tests on 74 crystals, none a known magnet or with a U, 83 quadrupole couplings lay typically 10% from the measured ones, but small ones can be far off, and in four salts with nearly degenerate d orbitals Fe's Mössbauer splittings were mostly 1.6 to 3 times too large."}, "notes": ["The gradients are for atoms at rest. Vzz is the tensor's principal value of largest size. A coupling is the size of eQVzz/h, for the isotope's tabulated quadrupole moment Q (Stone, IAEA, INDC(NDS)-0833, 2021). A site's number counts its element's sites in the structure's order.", "We haven't compared a gradient at Fr with measurement, so the known error doesn't cover it.", "The gradients are those of the magnetic state, whose order, uneven filling of the orbitals or slight distortion can give a site a gradient or an asymmetry that the structure's symmetry forbids. Where it makes a site's atoms differ, the largest is given. An NQR line leaves out the hyperfine field of that order, which would split it.", "The values leave out spin–orbit coupling.", "The remaining notes are on the crystal's structure and ground state.", "Nearly all the compounds of Fr from which the hull is built are copies of like elements' compounds, so a missing competing phase is likelier than usual.", "r²SCAN+U can choose the wrong magnetic order, or give one to a crystal that really has none.", "A U can give moments to a compound with one d electron that really has none, as it does the metal SrVO₃, and VO₂, whose ions really pair."], "caution": "Some of these results are doubtful; see the notes after them.", "values": {"sites": {"Fr": {"Vzz_1e21_V_per_m2": 11.5, "asymmetry": 0.53}, "V1": {"Vzz_1e21_V_per_m2": 8.05, "asymmetry": 0.0, "Vzz_axis": "along c (towards a neighbouring O)", "isotope": "51V", "quadrupole_coupling_size_MHz": 10.1, "highest_NQR_line_MHz": 2.17}, "V2": {"Vzz_1e21_V_per_m2": 2.92, "asymmetry": 0.02, "Vzz_axis": "towards a neighbouring O", "isotope": "51V", "quadrupole_coupling_size_MHz": 3.67, "highest_NQR_line_MHz": 0.786}, "O1": {"Vzz_1e21_V_per_m2": -0.53, "asymmetry": 0.0, "isotope": "17O", "quadrupole_coupling_size_MHz": 0.328, "highest_NQR_line_MHz": 0.098}, "O2": {"Vzz_1e21_V_per_m2": 3.73, "asymmetry": 0.02, "isotope": "17O", "quadrupole_coupling_size_MHz": 2.31, "highest_NQR_line_MHz": 0.692}, "O3": {"Vzz_1e21_V_per_m2": 1.29, "asymmetry": 0.96, "isotope": "17O", "quadrupole_coupling_size_MHz": 0.796, "highest_NQR_line_MHz": 0.212}, "O4": {"Vzz_1e21_V_per_m2": 3.15, "asymmetry": 0.6, "isotope": "17O", "quadrupole_coupling_size_MHz": 1.95, "highest_NQR_line_MHz": 0.551}}}, "structure": {"cell": {"a": 8.926, "c": 6.294}, "sites": [["Fr", "4c", 0.1719, 0.6719, 0], ["V", "2a", 0, 0, 0.477], ["V", "4c", 0.3668, 0.8668, 0.4783], ["O", "2a", 0, 0, 0.7317], ["O", "2b", 0.5, 0, 0.3743], ["O", "4c", 0.3713, 0.8713, 0.7372], ["O", "8d", 0.0837, 0.1932, 0.3836]], "relaxed_in": "r²SCAN+U (U = 1 eV on V)", "starting_structure": "a guess, made by putting other elements into another crystal's structure, with its cell estimated from like compounds, by learned potentials and a fit to DFT's volumes"}, "ground_state": {"method": "r²SCAN+U", "program": "dft", "energy_above_hull_meV_per_atom": 0, "magnetic_order": "ferromagnetic", "kind_of_order_is_decided_in_this_method": false}, "notes_on_the_results": {"notes": ["By Löwdin's projections, V1's d orbitals hold 3.24 electrons, and dxy + dx²−y² − (dxz + dyz)/2 − dz² is +0.29, with z along the axis of Vzz; V2's d orbitals hold 3.27 electrons, and dxy + dx²−y² − (dxz + dyz)/2 − dz² is +0.11, with z along the axis of Vzz. These counts move charge from anions to cations, so they compare only between sites with like neighbours, and to about 0.03 electron. A positive imbalance makes Vzz more positive, but uneven p orbitals, which aren't counted, often outweigh it.", "Where the asymmetry is near 1, Vzz's sign and axis say little.", "The remaining notes are on the crystal's structure and ground state.", "The magnetic order is undecided, since the lowest states are too close to rank with confidence.", "The electrons with a U may settle in several states, and this is the lowest that a search found in this cell."]}, "run_times": {"this_property": ["r²SCAN+U single point with electric field gradients (26 atoms, 128 k-points, spin-polarised): 1.8 min on 16 vCPUs (Intel Xeon).", "r²SCAN+U single point (26 atoms, 128 k-points, spin-polarised): 2.5 min on 16 vCPUs (Intel Xeon).", "Together these used 67 vCPU-minutes."]}}